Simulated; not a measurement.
{"formula": "Sr4Ag3Au5", "space_group": "Pm", "property": "electric field gradients and quadrupole couplings", "method": {"name": "r²SCAN", "program": "dft", "known_error": "These runs use's own PAW data, which differ from the ground state's."}, "notes": ["The gradients are for atoms at rest. Vzz is the tensor's principal value of largest size. A coupling is the size of eQVzz/h, for the isotope's tabulated quadrupole moment Q (Stone, IAEA, INDC(NDS)-0833, 2021). A site's number counts its element's sites in the structure's order.", "Spin–orbit coupling is left out, which can move the gradients at and beside Au. In our tests it moved some heavy elements' by next to nothing, and Bi's in Bi₂Se₃ by over half."], "caution": "Some of these results are doubtful; see the notes after them.", "values": {"sites": {"Sr1": {"Vzz_1e21_V_per_m2": -0.97, "asymmetry": 0.52, "isotope": "87Sr", "quadrupole_coupling_size_MHz": 7.14, "highest_NQR_line_MHz": 1.16}, "Sr2": {"Vzz_1e21_V_per_m2": -1.04, "asymmetry": 0.62, "isotope": "87Sr", "quadrupole_coupling_size_MHz": 7.67, "highest_NQR_line_MHz": 1.24}, "Sr3": {"Vzz_1e21_V_per_m2": -0.83, "asymmetry": 0.83, "isotope": "87Sr", "quadrupole_coupling_size_MHz": 6.15, "highest_NQR_line_MHz": 0.965}, "Sr4": {"Vzz_1e21_V_per_m2": 0.65, "asymmetry": 0.21, "isotope": "87Sr", "quadrupole_coupling_size_MHz": 4.83, "highest_NQR_line_MHz": 0.802}, "Ag1": {"Vzz_1e21_V_per_m2": 5.94, "asymmetry": 0.18}, "Ag2": {"Vzz_1e21_V_per_m2": 5.69, "asymmetry": 0.3}, "Ag3": {"Vzz_1e21_V_per_m2": 5.54, "asymmetry": 0.21}, "Au1": {"Vzz_1e21_V_per_m2": 18.2, "asymmetry": 0.21, "Vzz_axis": "at 87° to its shortest bond (to Ag)", "isotope": "197Au", "quadrupole_coupling_size_MHz": 240, "highest_NQR_line_MHz": 121}, "Au2": {"Vzz_1e21_V_per_m2": 17.1, "asymmetry": 0.29, "Vzz_axis": "at 83° to its shortest bond (to Ag)", "isotope": "197Au", "quadrupole_coupling_size_MHz": 226, "highest_NQR_line_MHz": 115}, "Au3": {"Vzz_1e21_V_per_m2": 17.9, "asymmetry": 0.24, "Vzz_axis": "at 82° to its shortest bond (to Au)", "isotope": "197Au", "quadrupole_coupling_size_MHz": 236, "highest_NQR_line_MHz": 119}, "Au4": {"Vzz_1e21_V_per_m2": 18.7, "asymmetry": 0.3, "Vzz_axis": "at 84° to its shortest bond (to Ag)", "isotope": "197Au", "quadrupole_coupling_size_MHz": 247, "highest_NQR_line_MHz": 125}, "Au5": {"Vzz_1e21_V_per_m2": 18.2, "asymmetry": 0.25, "Vzz_axis": "at 85° to its shortest bond (to Ag)", "isotope": "197Au", "quadrupole_coupling_size_MHz": 241, "highest_NQR_line_MHz": 122}}}, "structure": {"cell": {"a": 7.573, "b": 4.759, "c": 8.276, "beta": 90.48}, "sites": [["Sr", "1a", 0, 0, 0], ["Sr", "1a", 0.4944, 0, 0.0834], ["Sr", "1b", 0.0078, 0.5, 0.5773], ["Sr", "1b", 0.5043, 0.5, 0.4917], ["Ag", "1a", 0.3204, 0, 0.7052], ["Ag", "1a", 0.8131, 0, 0.3712], ["Ag", "1b", 0.6871, 0.5, 0.8695], ["Au", "1a", 0.2109, 0, 0.3834], ["Au", "1a", 0.7162, 0, 0.6964], ["Au", "1b", 0.2029, 0.5, 0.2027], ["Au", "1b", 0.2902, 0.5, 0.8738], ["Au", "1b", 0.7873, 0.5, 0.1959]], "relaxed_in": "r²SCAN", "starting_structure": "a guess, made by putting other elements into another crystal's structure, and relaxing or resizing it with learned potentials"}, "ground_state": {"method": "r²SCAN", "program": "dft", "energy_above_hull_meV_per_atom": 0, "magnetic_order": "none"}, "notes_on_the_results": {"notes": ["By Löwdin's projections in the DFT code, Au1's d orbitals hold 9.74 electrons, and dxy + dx²−y² − (dxz + dyz)/2 − dz² is 0.00, with z along the axis of Vzz; Au4's d orbitals hold 9.74 electrons, and dxy + dx²−y² − (dxz + dyz)/2 − dz² is 0.00, with z along the axis of Vzz; Au5's d orbitals hold 9.74 electrons, and dxy + dx²−y² − (dxz + dyz)/2 − dz² is 0.00, with z along the axis of Vzz. These counts move charge from anions to cations, so they compare only between sites with like neighbours, and to about 0.03 electron. A positive imbalance makes Vzz more positive, but uneven p orbitals, which aren't counted, often outweigh it.", "The gradient at Au1, Au2, Au3, Au4 and Au5 is less sure than the known error says. Those of linear gold(I) were 11 to 38% too small, and those of square-planar gold(III) up to 1.9 mm/s off, most of all where the measured one is near zero.", "At Sr1, Sr2, Sr3, Sr4, Ag1, Ag2 and Ag3, a coarser mesh of k-points may change the gradient by up to a quarter, or by 0.04 × 10²¹ V/m² where it is small.", "Where the asymmetry is near 1, Vzz's sign and axis say little."]}, "run_times": {"this_property": ["r²SCAN single point with electric field gradients (12 atoms, 660 k-points): 92 s on 16 vCPUs (Intel Xeon).", "r²SCAN single point with electric field gradients on a coarser k-mesh as a check (12 atoms, 288 k-points): 70 s on 4 vCPUs (Intel Xeon).", "r²SCAN single point (12 atoms, 288 k-points): 44 s on 16 vCPUs (AMD EPYC).", "Together these used 41 vCPU-minutes."]}}